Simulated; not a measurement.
{"formula": "Ag4Au4Ga", "space_group": "I4/mmm", "property": "optical response and colour of a metal", "method": {"name": "r²SCAN", "program": "dft", "known_error": "In our tests on 21 metals, its reflectance near 633 nm missed the measured one by 4 percentage points in the median, but by 19 to 28 in copper, TiN and AuAl₂, and in an earlier test by 38 in VN."}, "notes": ["The spectrum is that of independent particles, without local fields or spin–orbit coupling. The free electrons' damping isn't calculated, but taken as 0.1 eV. The transitions between bands are smeared by 0.1 eV, and their lifetimes, which would smooth peaks and dips, are left out.", "A reflectance is a flat surface's at normal incidence, and the colour is that of its mirror reflection in daylight. They and ε are means over polarisations. The film is free-standing and has that mean ε, and the sunlight is AM1.5G. The sphere is far smaller than the wavelength, and a value for a range is a mean over photon energy.", "r²SCAN puts the filled d bands of Ag and Au too high, so any transitions from them begin too low, in a true metal by some tenths of an eV.", "The lowest plasmon is taken as the first energy at which ε₁ rises through zero with an ε₂ under 2, or under 5 if that zero is sharp."], "structure": {"cell": {"a": 8.594, "c": 4.192}, "sites": [["Ag", "8h", 0.3352, 0.3352, 0], ["Au", "8i", 0.3275, 0, 0], ["Ga", "2a", 0, 0, 0]], "relaxed_in": "r²SCAN", "starting_structure": "a calculated one from the Alexandria database"}, "values": {"unscreened_plasma_energy_of_free_electrons_eV": 7.14, "least_unscreened_plasma_energy_over_polarisations_eV": 7.07, "polarisation_of_plasmon_and_onset": "none, as they are those of the mean ε", "lowest_plasmon_eV": null, "interband_onset_eV": null, "reflectance_percent": {"450 nm": 57, "550 nm": 77, "633 nm": 85, "650 nm": 86}, "permittivity_at_633_nm": {"ε1": -17, "ε2": 6.2}, "interband_ε2": {"0.5 eV": 109, "0.75 eV": 61, "1 eV": 33, "1.25 eV": 19, "1.5 eV": 11, "2 eV": 5.3, "3 eV": 5.8, "5 eV": 4.2}, "plasmonic_quality_−ε1/ε2_at_633_nm": 2.7, "colour_CIELAB": {"L*": 90, "a*": 0, "b*": 17, "C*": 17}, "sunlight_absorbed_by_an_opaque_piece_percent": 19, "daylight_through_a_10_nm_film_percent": 45, "width_of_hyperbolic_range_eV": 0.0, "absorption_of_a_small_sphere_in_water_um2_per_um3": {"400 to 700 nm": 29, "700 to 1350 nm": 1.5}, "mean_interband_ε2_from_800_to_2500_nm": 42}, "ground_state": {"method": "r²SCAN", "program": "dft", "energy_above_hull_meV_per_atom": 48, "magnetic_order": "none"}, "notes_on_the_results": {"notes": ["The free electrons' plasma energy is 7.14 eV (7.1 across c and 7.3 along c). The mean ε₁ first rises through zero at 6.48 eV, but with an ε₂ of 3.7 that is too damped to count as a plasmon. With such a loss a zero counts only if its width is under a fifth of its energy, and this one's width is more than that energy. The mean ε has no plasmon up to 23 eV.", "Up to 8 eV, the mean ε₂ of the transitions between bands has a local peak of 6.5 at 3.5 eV. It is already over 1 at 0.3 eV, the lowest energy that is looked at, so no onset is given.", "At 633 nm, depending on the polarisation, it reflects 85% across c and 87% along c, a contrast of 2 points.", "The absorption of a small sphere of it in water has no strong, clear peak between 0.5 and 5 eV, but rises to 89 μm² per μm³ by 5 eV. The sphere's plasmon needs ε₁ near −3.5 and a small ε₂.", "From 6.40 eV to 6.86 eV, ε₁ is negative for one polarisation and positive for another, and that is the widest of several such stretches. But to count as hyperbolic it has to be larger in size than ε₂ in both, and no such range is 0.05 eV wide. Within that stretch it comes nearest at 6.60 eV, where ε is 0.12 + 3.7i across c and −0.11 + 3.7i along c."]}, "run_times": {"this_property": ["r²SCAN single point with independent-particle optics (9 atoms, 375 k-points, 132 bands, k·p interpolation between the k-points): 72 s on 4 vCPUs (AMD EPYC)."]}}